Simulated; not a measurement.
{"formula": "YPt7P2", "space_group": "I4/mmm", "property": "optical response and colour of a metal", "method": {"name": "r²SCAN", "program": "dft", "known_error": "In our tests on 21 metals, its reflectance near 633 nm missed the measured one by 4 percentage points in the median, but by 19 to 28 in copper, TiN and AuAl₂, and in an earlier test by 38 in VN."}, "notes": ["The spectrum is that of independent particles, without local fields or spin–orbit coupling. The free electrons' damping isn't calculated, but taken as 0.1 eV. The transitions between bands are smeared by 0.1 eV, and their lifetimes, which would smooth peaks and dips, are left out.", "A reflectance is a flat surface's at normal incidence, and the colour is that of its mirror reflection in daylight. They and ε are means over polarisations. The film is free-standing and has that mean ε, and the sunlight is AM1.5G. The sphere is far smaller than the wavelength, and a value for a range is a mean over photon energy. The dip is the lowest clear local minimum from 390 to 750 nm, and its place is only rough.", "The lowest plasmon is taken as the first energy at which ε₁ rises through zero with an ε₂ under 2, or under 5 if that zero is sharp. The strongest peak of energy loss can lie far higher. Over 8 eV ε₁ often grazes zero, so the plasmon can be many eV wide, and another zero could have counted. Its energy hasn't been tested against measurement."], "structure": {"cell": {"a": 3.997, "c": 20.175}, "sites": [["Y", "2a", 0, 0, 0], ["Pt", "2b", 0, 0, 0.5], ["Pt", "4d", 0, 0.5, 0.25], ["Pt", "8g", 0, 0.5, 0.1076], ["P", "4e", 0, 0, 0.3257]], "relaxed_in": "r²SCAN", "starting_structure": "a calculated one from the Alexandria database"}, "values": {"unscreened_plasma_energy_of_free_electrons_eV": 4.19, "polarisation_of_plasmon_and_onset": "none, as they are those of the mean ε", "lowest_plasmon_eV": 16.96, "interband_onset_eV": null, "reflectance_percent": {"450 nm": 53, "550 nm": 53, "633 nm": 53, "650 nm": 53}, "permittivity_at_633_nm": {"ε1": 6.2, "ε2": 24}, "dip_in_reflectance": {"wavelength_nm": 490, "reflectance_percent": 49}, "interband_ε2": {"0.5 eV": 31, "0.75 eV": 20, "1 eV": 25, "1.25 eV": 25, "1.5 eV": 27, "2 eV": 24, "3 eV": 17, "5 eV": 9.7}, "colour_CIELAB": {"L*": 78, "a*": 2, "b*": 1, "C*": 2}, "sunlight_absorbed_by_an_opaque_piece_percent": 45, "daylight_through_a_10_nm_film_percent": 21, "width_of_hyperbolic_range_eV": 0.0, "absorption_of_a_small_sphere_in_water_um2_per_um3": {"400 to 700 nm": 12, "700 to 1350 nm": 4.5}, "mean_interband_ε2_from_800_to_2500_nm": 24}, "ground_state": {"method": "r²SCAN", "program": "dft", "energy_above_hull_meV_per_atom": 63, "magnetic_order": "none"}, "notes_on_the_results": {"notes": ["The free electrons' plasma energy is 4.19 eV (4.2 across c and 4.3 along c). The mean ε₁ first rises through zero at 0.81 eV, but with an ε₂ of 23 that is too damped to count as a plasmon. The lowest zero that is sharp, or has little loss, is the plasmon at 16.96 eV.", "Up to 8 eV, the mean ε₂ of the transitions between bands has a local peak of 28 at 1.6 eV. It is already over 1 at 0.3 eV, the lowest energy that is looked at, so no onset is given. A clear window, in which it stays under 1 just above the plasmon, is looked for only where the plasmon lies under 5 eV.", "At 633 nm, depending on the polarisation, it reflects 52% across c and 55% along c, a contrast of 2 points by the unrounded values.", "The absorption of a small sphere of it in water has no strong, clear peak between 0.5 and 5 eV, but rises to 48 μm² per μm³ by 5 eV. The sphere's plasmon needs ε₁ near −3.5 and a small ε₂.", "From 5.05 eV to 5.77 eV, ε₁ is negative for one polarisation and positive for another, and that is the widest of several such stretches. But to count as hyperbolic it has to be larger in size than ε₂ in both, and no such range is 0.05 eV wide. Within that stretch it comes nearest at 5.68 eV, where ε is −1.1 + 9.8i across c and 0.75 + 8.3i along c."]}, "run_times": {"this_property": ["r²SCAN single point with independent-particle optics (10 atoms, 512 k-points, 164 bands, k·p interpolation between the k-points): 2.2 min on 4 vCPUs (AMD EPYC)."]}}